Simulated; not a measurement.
{"material": "amorphous In₀.₆Pr₀.₄O₁.₅ on 4H-SiC", "family": "amorphous insulators on GaN and silicon carbide", "design": {"channel": "4H-SiC", "host": "In", "guest": "Pr", "share": 0.4, "nitrogen": 0}, "what": "one periodic stack of amorphous In₀.₆Pr₀.₄O₁.₅ and 4H-SiC(0001), with two interfaces", "formula": "In24Pr16C120H24O72Si120", "method": "Quenched from the melt with the learned potential PET-MAD, and partly relaxed in r²SCAN (our DFT code) with the channel's inner planes held. The barriers use this stack's line-up, HSE06 edges for the channel, and dielectric-dependent PBE0 edges for the vibrating glass. The channel is two mirrored halves, whose backs are capped with hydrogen and face each other across a gap.", "check_against_measurements": {"summary": "Barriers for holes were compared with 18 photoemission values from three groups, mostly of simple oxides on GaN. A change of insulator within one group's values was 0.63 eV off, against 1.03 eV for predicting no change, but among the metal oxides alone it was hardly better than predicting no change. Barriers for electrons failed the same check (1.6 eV off, no better than no change), and oxynitrides, the interface's own dipole and the other properties are unchecked.", "properties": {"barrier for holes": {"bar": "missed, with an error in a change of 0.63 eV, where 0.5 was allowed and predicting no change gives 1.03", "least_change_taken_as_resolved": "0.65 eV"}}, "failed": {"barrier for electrons": "an error in a change of 1.63 eV, against a bar of 0.50 and 1.60 for predicting no change"}}, "known_limit": "Against 12 measured cases on GaN and SiC, ten of this method's conduction edges were within about 0.8 eV, as often high as low. MgO's was about 3 eV too low, and that of an oxide of Al and Ti 1.5 eV too high. So a change in the barrier for electrons between insulators was no better than predicting none. Where our DFT code holds a lanthanide's 4f shell in the core, it uses pslibrary's PAW files with an added f projector. That projector was set by agreement with VASP, so a repeat in VASP isn't wholly independent.", "caveats": ["The learned potential treated Pr as La. DFT has Pr with its 4f shell in the core, so the edges leave out any 4f levels.", "By our own rule, a cell is partly crystallised if its cations' strongest Bragg peak is over half a perfect crystal's. Glassy ones have 0.15 to 0.4 of it, and some lie between.", "The hybrid's gaps of these glasses can miss those of real films by about 2 eV either way. Silica's is 9.9 eV against a measured 8.9 (Afanas'ev and Stesmans, 2000), and MgO's barriers on GaN are 2.3 eV for holes and 0.1 for electrons, against a measured 1.2 and 2.8 (Supardan and colleagues, 2019)."], "quench_ps": 13.8, "partly_crystallised": false, "strongest_bragg_peak_of_the_cations": 0.285, "barriers_ev": {"electrons": null, "holes": null}, "r2scan_gap_at_one_k_point_ev": 0.031, "largest_force_left_ev_angstrom": 0.115, "structure_from_learned_potential": {"lattice_angstrom": [[9.228, 5.328, 0.0], [-9.228, 5.328, 0.0], [0.0, 0.0, 46.407]], "sites_fractional": [["Si", 0.0018, 0.5012, 0.5923], ["Si", 0.1678, 0.8352, 0.5896], ["Si", 0.9999, 0.0005, 0.5901], ["Si", 0.1681, 0.3351, 0.5918], ["Si", 0.3317, 0.6691, 0.592], ["Si", 0.3372, 0.1701, 0.5916], ["Si", 0.5044, 0.507, 0.59], ["Si", 0.6657, 0.834, 0.5907], ["Si", 0.5027, 0.0027, 0.5899], ["Si", 0.6724, 0.3429, 0.5907], ["Si", 0.8392, 0.673, 0.5896], ["Si", 0.8343, 0.1674, 0.5922], ["C", 0.1668, 0.6669, 0.5772], ["C", 0.3359, 0.0041, 0.5771], ["C", 0.1694, 0.1689, 0.5778], ["C", 0.3342, 0.5031, 0.5779], ["C", 0.4992, 0.8334, 0.5772], ["C", 0.5016, 0.3372, 0.5774], ["C", 0.6696, 0.6705, 0.5766], ["C", 0.8326, 0.0009, 0.5773], ["C", 0.6698, 0.1718, 0.5776], ["C", 0.8387, 0.5049, 0.5769], ["C", 0.0035, 0.8377, 0.5758], ["C", 0.0011, 0.3341, 0.5781], ["Si", 0.1664, 0.6661, 0.5366], ["Si", 0.3337, 0.0011, 0.5364], ["Si", 0.1673, 0.1672, 0.5367], ["Si", 0.3331, 0.5006, 0.5368], ["Si", 0.4995, 0.8329, 0.5365], ["Si", 0.4999, 0.3336, 0.5365], ["Si", 0.6671, 0.6674, 0.5362], ["Si", 0.8329, 0.0002, 0.5366], ["Si", 0.6676, 0.1678, 0.5367], ["Si", 0.8346, 0.5007, 0.5364], ["Si", 0.0005, 0.834, 0.5359], ["Si", 1.0, 0.3334, 0.537], ["C", 0.1667, 0.5, 0.5228], ["C", 0.3333, 0.8333, 0.5228], ["C", 0.1667, 1.0, 0.5228], ["C", 0.3333, 0.3333, 0.5228], ["C", 0.5, 0.6667, 0.5228], ["C", 0.5, 0.1667, 0.5228], ["C", 0.6667, 0.5, 0.5228], ["C", 0.8333, 0.8333, 0.5228], ["C", 0.6667, 1.0, 0.5228], ["C", 0.8333, 0.3333, 0.5228], ["C", 0.0, 0.6667, 0.5228], ["C", 0.0, 0.1667, 0.5228], ["Si", 0.1667, 0.5, 0.482], ["Si", 0.3333, 0.8333, 0.482], ["Si", 0.1667, 1.0, 0.482], ["Si", 0.3333, 0.3333, 0.482], ["Si", 0.5, 0.6667, 0.482], ["Si", 0.5, 0.1667, 0.482], ["Si", 0.6667, 0.5, 0.482], ["Si", 0.8333, 0.8333, 0.482], ["Si", 0.6667, 1.0, 0.482], ["Si", 0.8333, 0.3333, 0.482], ["Si", 0.0, 0.6667, 0.482], ["Si", 0.0, 0.1667, 0.482], ["C", 0.1667, 0.6667, 0.4684], ["C", 0.3333, 0.0, 0.4684], ["C", 0.1667, 0.1667, 0.4684], ["C", 0.3333, 0.5, 0.4684], ["C", 0.5, 0.8333, 0.4684], ["C", 0.5, 0.3333, 0.4684], ["C", 0.6667, 0.6667, 0.4684], ["C", 0.8333, 0.0, 0.4684], ["C", 0.6667, 0.1667, 0.4684], ["C", 0.8333, 0.5, 0.4684], ["C", 0.0, 0.8333, 0.4684], ["C", 0.0, 0.3333, 0.4684], ["Si", 0.1667, 0.6667, 0.4277], ["Si", 0.3333, 0.0, 0.4277], ["Si", 0.1667, 0.1667, 0.4277], ["Si", 0.3333, 0.5, 0.4277], ["Si", 0.5, 0.8333, 0.4277], ["Si", 0.5, 0.3333, 0.4277], ["Si", 0.6667, 0.6667, 0.4277], ["Si", 0.8333, 0.0, 0.4277], ["Si", 0.6667, 0.1667, 0.4277], ["Si", 0.8333, 0.5, 0.4277], ["Si", 0.0, 0.8333, 0.4277], ["Si", 0.0, 0.3333, 0.4277], ["C", 1.0, 0.5, 0.4143], ["C", 0.1667, 0.8333, 0.4143], ["C", 0.0, 0.0, 0.4143], ["C", 0.1667, 0.3333, 0.4143], ["C", 0.3333, 0.6667, 0.4143], ["C", 0.3333, 0.1667, 0.4143], ["C", 0.5, 0.5, 0.4143], ["C", 0.6667, 0.8333, 0.4143], ["C", 0.5, 1.0, 0.4143], ["C", 0.6667, 0.3333, 0.4143], ["C", 0.8333, 0.6667, 0.4143], ["C", 0.8333, 0.1667, 0.4143], ["Si", 1.0, 0.5, 0.3735], ["Si", 0.1667, 0.8333, 0.3735], ["Si", 0.0, 0.0, 0.3735], ["Si", 0.1667, 0.3333, 0.3735], ["Si", 0.3333, 0.6667, 0.3735], ["Si", 0.3333, 0.1667, 0.3735], ["Si", 0.5, 0.5, 0.3735], ["Si", 0.6667, 0.8333, 0.3735], ["Si", 0.5, 1.0, 0.3735], ["Si", 0.6667, 0.3333, 0.3735], ["Si", 0.8333, 0.6667, 0.3735], ["Si", 0.8333, 0.1667, 0.3735], ["C", 0.1667, 0.6667, 0.3599], ["C", 0.3333, 0.0, 0.3599], ["C", 0.1667, 0.1667, 0.3599], ["C", 0.3333, 0.5, 0.3599], ["C", 0.5, 0.8333, 0.3599], ["C", 0.5, 0.3333, 0.3599], ["C", 0.6667, 0.6667, 0.3599], ["C", 0.8333, 0.0, 0.3599], ["C", 0.6667, 0.1667, 0.3599], ["C", 0.8333, 0.5, 0.3599], ["C", 0.0, 0.8333, 0.3599], ["C", 0.0, 0.3333, 0.3599], ["H", 0.1667, 0.6667, 0.3368], ["H", 0.3333, 0.0, 0.3368], ["H", 0.1667, 0.1667, 0.3368], ["H", 0.3333, 0.5, 0.3368], ["H", 0.5, 0.8333, 0.3368], ["H", 0.5, 0.3333, 0.3368], ["H", 0.6667, 0.6667, 0.3368], ["H", 0.8333, 0.0, 0.3368], ["H", 0.6667, 0.1667, 0.3368], ["H", 0.8333, 0.5, 0.3368], ["H", 0.0, 0.8333, 0.3368], ["H", 0.0, 0.3333, 0.3368], ["Si", 0.9988, 0.5019, 0.0001], ["Si", 0.1681, 0.8368, 0.9989], ["Si", 0.0038, 0.0014, 0.001], ["Si", 0.1589, 0.3293, 0.0007], ["Si", 0.3306, 0.6645, 0.9997], ["Si", 0.3332, 0.1733, 0.0016], ["Si", 0.4991, 0.502, 0.0001], ["Si", 0.6655, 0.8353, 0.9984], ["Si", 0.4974, 0.0026, 0.9989], ["Si", 0.665, 0.335, 0.9988], ["Si", 0.8353, 0.6694, 0.9974], ["Si", 0.8314, 0.1648, 0.999], ["C", 0.1669, 0.6686, 0.0134], ["C", 0.3331, 0.0031, 0.0137], ["C", 0.1651, 0.1684, 0.0153], ["C", 0.3299, 0.4984, 0.0136], ["C", 0.498, 0.8341, 0.0127], ["C", 0.5019, 0.338, 0.0145], ["C", 0.6677, 0.6696, 0.0126], ["C", 0.8327, 0.9996, 0.0133], ["C", 0.6652, 0.1669, 0.0128], ["C", 0.8322, 0.5022, 0.0131], ["C", 0.0003, 0.8325, 0.0136], ["C", 0.995, 0.3329, 0.014], ["Si", 0.1668, 0.6672, 0.0538], ["Si", 0.3333, 0.0002, 0.0539], ["Si", 0.1663, 0.167, 0.0548], ["Si", 0.3327, 0.4997, 0.054], ["Si", 0.4998, 0.8336, 0.0535], ["Si", 0.5009, 0.3345, 0.0543], ["Si", 0.6675, 0.6675, 0.0534], ["Si", 0.8329, 0.9997, 0.0538], ["Si", 0.6664, 0.1668, 0.0535], ["Si", 0.8329, 0.5006, 0.0535], ["Si", 0.9998, 0.8325, 0.0538], ["Si", 0.9986, 0.333, 0.0541], ["C", 0.1667, 0.5, 0.0677], ["C", 0.3333, 0.8333, 0.0677], ["C", 0.1667, 1.0, 0.0677], ["C", 0.3333, 0.3333, 0.0677], ["C", 0.5, 0.6667, 0.0677], ["C", 0.5, 0.1667, 0.0677], ["C", 0.6667, 0.5, 0.0677], ["C", 0.8333, 0.8333, 0.0677], ["C", 0.6667, 1.0, 0.0677], ["C", 0.8333, 0.3333, 0.0677], ["C", 0.0, 0.6667, 0.0677], ["C", 0.0, 0.1667, 0.0677], ["Si", 0.1667, 0.5, 0.1085], ["Si", 0.3333, 0.8333, 0.1085], ["Si", 0.1667, 1.0, 0.1085], ["Si", 0.3333, 0.3333, 0.1085], ["Si", 0.5, 0.6667, 0.1085], ["Si", 0.5, 0.1667, 0.1085], ["Si", 0.6667, 0.5, 0.1085], ["Si", 0.8333, 0.8333, 0.1085], ["Si", 0.6667, 1.0, 0.1085], ["Si", 0.8333, 0.3333, 0.1085], ["Si", 0.0, 0.6667, 0.1085], ["Si", 0.0, 0.1667, 0.1085], ["C", 0.1667, 0.6667, 0.1221], ["C", 0.3333, 0.0, 0.1221], ["C", 0.1667, 0.1667, 0.1221], ["C", 0.3333, 0.5, 0.1221], ["C", 0.5, 0.8333, 0.1221], ["C", 0.5, 0.3333, 0.1221], ["C", 0.6667, 0.6667, 0.1221], ["C", 0.8333, 0.0, 0.1221], ["C", 0.6667, 0.1667, 0.1221], ["C", 0.8333, 0.5, 0.1221], ["C", 0.0, 0.8333, 0.1221], ["C", 0.0, 0.3333, 0.1221], ["Si", 0.1667, 0.6667, 0.1628], ["Si", 0.3333, 0.0, 0.1628], ["Si", 0.1667, 0.1667, 0.1628], ["Si", 0.3333, 0.5, 0.1628], ["Si", 0.5, 0.8333, 0.1628], ["Si", 0.5, 0.3333, 0.1628], ["Si", 0.6667, 0.6667, 0.1628], ["Si", 0.8333, 0.0, 0.1628], ["Si", 0.6667, 0.1667, 0.1628], ["Si", 0.8333, 0.5, 0.1628], ["Si", 0.0, 0.8333, 0.1628], ["Si", 0.0, 0.3333, 0.1628], ["C", 1.0, 0.5, 0.1762], ["C", 0.1667, 0.8333, 0.1762], ["C", 0.0, 0.0, 0.1762], ["C", 0.1667, 0.3333, 0.1762], ["C", 0.3333, 0.6667, 0.1762], ["C", 0.3333, 0.1667, 0.1762], ["C", 0.5, 0.5, 0.1762], ["C", 0.6667, 0.8333, 0.1762], ["C", 0.5, 1.0, 0.1762], ["C", 0.6667, 0.3333, 0.1762], ["C", 0.8333, 0.6667, 0.1762], ["C", 0.8333, 0.1667, 0.1762], ["Si", 1.0, 0.5, 0.217], ["Si", 0.1667, 0.8333, 0.217], ["Si", 0.0, 0.0, 0.217], ["Si", 0.1667, 0.3333, 0.217], ["Si", 0.3333, 0.6667, 0.217], ["Si", 0.3333, 0.1667, 0.217], ["Si", 0.5, 0.5, 0.217], ["Si", 0.6667, 0.8333, 0.217], ["Si", 0.5, 1.0, 0.217], ["Si", 0.6667, 0.3333, 0.217], ["Si", 0.8333, 0.6667, 0.217], ["Si", 0.8333, 0.1667, 0.217], ["C", 0.1667, 0.6667, 0.2306], ["C", 0.3333, 0.0, 0.2306], ["C", 0.1667, 0.1667, 0.2306], ["C", 0.3333, 0.5, 0.2306], ["C", 0.5, 0.8333, 0.2306], ["C", 0.5, 0.3333, 0.2306], ["C", 0.6667, 0.6667, 0.2306], ["C", 0.8333, 0.0, 0.2306], ["C", 0.6667, 0.1667, 0.2306], ["C", 0.8333, 0.5, 0.2306], ["C", 0.0, 0.8333, 0.2306], ["C", 0.0, 0.3333, 0.2306], ["H", 0.1667, 0.6667, 0.2537], ["H", 0.3333, 0.0, 0.2537], ["H", 0.1667, 0.1667, 0.2537], ["H", 0.3333, 0.5, 0.2537], ["H", 0.5, 0.8333, 0.2537], ["H", 0.5, 0.3333, 0.2537], ["H", 0.6667, 0.6667, 0.2537], ["H", 0.8333, 0.0, 0.2537], ["H", 0.6667, 0.1667, 0.2537], ["H", 0.8333, 0.5, 0.2537], ["H", 0.0, 0.8333, 0.2537], ["H", 0.0, 0.3333, 0.2537], ["O", 0.9213, 0.1905, 0.9009], ["In", 0.9335, 0.3303, 0.9365], ["Pr", 0.0721, 0.6842, 0.9255], ["O", 0.8735, 0.8913, 0.741], ["Pr", 0.3324, 0.0744, 0.9294], ["O", 0.3795, 0.3496, 0.9128], ["O", 0.4962, 0.5092, 0.9651], ["In", 0.9429, 0.7784, 0.7134], ["O", 0.6552, 0.829, 0.6265], ["O", 0.2512, 0.3379, 0.6885], ["O", 0.8974, 0.114, 0.8036], ["O", 0.1585, 0.1294, 0.7835], ["In", 0.3571, 0.1578, 0.7973], ["Pr", 0.5831, 0.1894, 0.6591], ["Pr", 0.4332, 0.9719, 0.8577], ["O", 0.7823, 0.3269, 0.6908], ["O", 0.1484, 0.4867, 0.9172], ["In", 0.4195, 0.5128, 0.7699], ["O", 0.7474, 0.7467, 0.9002], ["O", 0.1742, 0.3364, 0.6272], ["O", 0.5021, 0.1732, 0.8883], ["O", 0.833, 0.1556, 0.9639], ["In", 0.4144, 0.6372, 0.8295], ["Pr", 0.7386, 0.3318, 0.8689], ["O", 0.1623, 0.9708, 0.7164], ["O", 0.6682, 0.0991, 0.8422], ["O", 0.6134, 0.7807, 0.8507], ["In", 0.0574, 0.5995, 0.8276], ["O", 0.6789, 0.3636, 0.6254], ["O", 0.758, 0.3289, 0.769], ["O", 0.5074, 0.0031, 0.6248], ["In", 0.7677, 0.6846, 0.8551], ["O", 0.3223, 0.855, 0.9074], ["O", 0.0842, 0.7507, 0.7949], ["O", 0.3295, 0.8903, 0.6729], ["Pr", 0.9968, 0.3155, 0.6652], ["O", 0.6378, 0.4817, 0.8728], ["O", 0.7562, 0.6346, 0.8094], ["O", 0.3558, 0.5339, 0.8705], ["O", 0.9809, 0.6831, 0.8622], ["In", 0.5347, 0.7126, 0.8926], ["O", 0.4245, 0.0055, 0.792], ["O", 0.0185, 0.0043, 0.9667], ["O", 0.9372, 0.2447, 0.7295], ["O", 0.0031, 0.508, 0.9653], ["O", 0.513, 0.1336, 0.7156], ["In", 0.3064, 0.4525, 0.9402], ["In", 0.6761, 0.4314, 0.7942], ["O", 0.3304, 0.655, 0.9641], ["In", 0.1438, 0.6743, 0.6549], ["O", 0.6597, 0.337, 0.9644], ["In", 0.3354, 0.9234, 0.7171], ["In", 0.7037, 0.5863, 0.6535], ["O", 0.9745, 0.4053, 0.8509], ["O", 0.1671, 0.8359, 0.6243], ["O", 0.0069, 0.7344, 0.6752], ["Pr", 0.3908, 0.315, 0.8627], ["Pr", 0.8773, 0.9626, 0.9309], ["O", 0.0869, 0.945, 0.9073], ["In", 0.4881, 0.8395, 0.6537], ["In", 0.3221, 0.5421, 0.7077], ["O", 0.3489, 0.4264, 0.8122], ["In", 0.3561, 0.358, 0.6505], ["O", 0.9984, 0.0869, 0.6812], ["In", 0.4709, 0.8341, 0.9384], ["In", 0.0916, 0.9113, 0.8642], ["O", 0.838, 0.6727, 0.9624], ["In", 0.6595, 0.8064, 0.7196], ["Pr", 0.6813, 0.094, 0.7866], ["O", 0.8589, 0.593, 0.7384], ["O", 0.1386, 0.3212, 0.9661], ["Pr", 0.1471, 0.9788, 0.6604], ["O", 0.6622, 0.8437, 0.9632], ["O", 0.8355, 0.1611, 0.6275], ["O", 0.5445, 0.2806, 0.8251], ["O", 0.488, 0.0011, 0.9636], ["O", 0.8526, 0.6921, 0.624], ["O", 0.9963, 0.9974, 0.6251], ["In", 0.7224, 0.1368, 0.7151], ["O", 0.2491, 0.7369, 0.7412], ["O", 0.5513, 0.405, 0.6757], ["Pr", 0.629, 0.4037, 0.7236], ["O", 0.3346, 0.1916, 0.9677], ["O", 0.2281, 0.4245, 0.7458], ["O", 0.6369, 0.9623, 0.7434], ["O", 0.9233, 0.8957, 0.8394], ["Pr", 0.0157, 0.487, 0.745], ["Pr", 0.8586, 0.066, 0.853], ["O", 0.5419, 0.5862, 0.7324], ["O", 0.6793, 0.0126, 0.6768], ["O", 0.3435, 0.1746, 0.628], ["O", 0.4564, 0.7153, 0.7875], ["O", 0.1348, 0.5366, 0.6896], ["O", 0.2866, 0.7374, 0.8332], ["O", 0.4768, 0.7322, 0.6916], ["O", 0.0955, 0.4782, 0.7941], ["O", 0.3251, 0.6745, 0.6278], ["O", 0.8485, 0.4448, 0.913], ["In", 0.1203, 0.389, 0.8781], ["O", 0.7679, 0.7668, 0.6832], ["Pr", 0.1018, 0.162, 0.7283], ["Pr", 0.6565, 0.4908, 0.9301], ["In", 0.1134, 0.2922, 0.8053], ["O", 0.4855, 0.347, 0.7685], ["O", 0.5134, 0.5212, 0.6256], ["O", 0.123, 0.2355, 0.8507], ["Pr", 0.9462, 0.8619, 0.7881], ["In", 0.8256, 0.9637, 0.654], ["In", 0.2965, 0.7821, 0.7845], ["O", 0.1754, 0.8397, 0.9641], ["O", 0.008, 0.4964, 0.6277], ["O", 0.2752, 0.0553, 0.8427]]}, "structure_after_r2scan": {"lattice_angstrom": [[9.228, 5.328, 0.0], [-9.228, 5.328, 0.0], [0.0, 0.0, 46.407]], "sites_fractional": [["Si", 0.002, 0.4986, 0.5923], ["Si", 0.1662, 0.8315, 0.5898], ["Si", 0.0005, 0.9999, 0.5907], ["Si", 0.17, 0.3339, 0.5921], ["Si", 0.3321, 0.6671, 0.5919], ["Si", 0.3362, 0.1662, 0.5918], ["Si", 0.5056, 0.5055, 0.5908], ["Si", 0.6655, 0.8329, 0.5907], ["Si", 0.5012, 0.9993, 0.5905], ["Si", 0.6725, 0.3419, 0.5907], ["Si", 0.8377, 0.6733, 0.5894], ["Si", 0.8336, 0.1678, 0.5927], ["C", 0.1662, 0.6643, 0.5771], ["C", 0.3343, 0.0003, 0.5773], ["C", 0.1691, 0.1669, 0.5779], ["C", 0.335, 0.5012, 0.578], ["C", 0.4988, 0.8316, 0.577], ["C", 0.5006, 0.3346, 0.5777], ["C", 0.6679, 0.6687, 0.5763], ["C", 0.8327, 0.0003, 0.5778], ["C", 0.6677, 0.1695, 0.5778], ["C", 0.8382, 0.5041, 0.577], ["C", 0.0029, 0.8365, 0.5758], ["C", 0.0013, 0.3318, 0.578], ["Si", 0.1666, 0.666, 0.5367], ["Si", 0.3338, 0.0007, 0.5366], ["Si", 0.1675, 0.167, 0.5369], ["Si", 0.3338, 0.5006, 0.537], ["Si", 0.4997, 0.8328, 0.5366], ["Si", 0.5, 0.3335, 0.5368], ["Si", 0.6668, 0.6672, 0.5362], ["Si", 0.8334, 0.0005, 0.5369], ["Si", 0.6674, 0.1677, 0.5369], ["Si", 0.835, 0.5011, 0.5366], ["Si", 0.0008, 0.8343, 0.536], ["Si", 0.0005, 0.3333, 0.5372], ["C", 0.1667, 0.5, 0.5228], ["C", 0.3333, 0.8333, 0.5228], ["C", 0.1667, 1.0, 0.5228], ["C", 0.3333, 0.3333, 0.5228], ["C", 0.5, 0.6667, 0.5228], ["C", 0.5, 0.1667, 0.5228], ["C", 0.6667, 0.5, 0.5228], ["C", 0.8333, 0.8333, 0.5228], ["C", 0.6667, 1.0, 0.5228], ["C", 0.8333, 0.3333, 0.5228], ["C", 0.0, 0.6667, 0.5228], ["C", 0.0, 0.1667, 0.5228], ["Si", 0.1667, 0.5, 0.482], ["Si", 0.3333, 0.8333, 0.482], ["Si", 0.1667, 1.0, 0.482], ["Si", 0.3333, 0.3333, 0.482], ["Si", 0.5, 0.6667, 0.482], ["Si", 0.5, 0.1667, 0.482], ["Si", 0.6667, 0.5, 0.482], ["Si", 0.8333, 0.8333, 0.482], ["Si", 0.6667, 1.0, 0.482], ["Si", 0.8333, 0.3333, 0.482], ["Si", 0.0, 0.6667, 0.482], ["Si", 0.0, 0.1667, 0.482], ["C", 0.1667, 0.6667, 0.4684], ["C", 0.3333, 0.0, 0.4684], ["C", 0.1667, 0.1667, 0.4684], ["C", 0.3333, 0.5, 0.4684], ["C", 0.5, 0.8333, 0.4684], ["C", 0.5, 0.3333, 0.4684], ["C", 0.6667, 0.6667, 0.4684], ["C", 0.8333, 0.0, 0.4684], ["C", 0.6667, 0.1667, 0.4684], ["C", 0.8333, 0.5, 0.4684], ["C", 0.0, 0.8333, 0.4684], ["C", 0.0, 0.3333, 0.4684], ["Si", 0.1667, 0.6667, 0.4277], ["Si", 0.3333, 0.0, 0.4277], ["Si", 0.1667, 0.1667, 0.4277], ["Si", 0.3333, 0.5, 0.4277], ["Si", 0.5, 0.8333, 0.4277], ["Si", 0.5, 0.3333, 0.4277], ["Si", 0.6667, 0.6667, 0.4277], ["Si", 0.8333, 0.0, 0.4277], ["Si", 0.6667, 0.1667, 0.4277], ["Si", 0.8333, 0.5, 0.4277], ["Si", 0.0, 0.8333, 0.4277], ["Si", 0.0, 0.3333, 0.4277], ["C", 1.0, 0.5, 0.4143], ["C", 0.1667, 0.8333, 0.4143], ["C", 0.0, 0.0, 0.4143], ["C", 0.1667, 0.3333, 0.4143], ["C", 0.3333, 0.6667, 0.4143], ["C", 0.3333, 0.1667, 0.4143], ["C", 0.5, 0.5, 0.4143], ["C", 0.6667, 0.8333, 0.4143], ["C", 0.5, 1.0, 0.4143], ["C", 0.6667, 0.3333, 0.4143], ["C", 0.8333, 0.6667, 0.4143], ["C", 0.8333, 0.1667, 0.4143], ["Si", 1.0, 0.5, 0.3735], ["Si", 0.1667, 0.8333, 0.3735], ["Si", 0.0, 0.0, 0.3735], ["Si", 0.1667, 0.3333, 0.3735], ["Si", 0.3333, 0.6667, 0.3735], ["Si", 0.3333, 0.1667, 0.3735], ["Si", 0.5, 0.5, 0.3735], ["Si", 0.6667, 0.8333, 0.3735], ["Si", 0.5, 1.0, 0.3735], ["Si", 0.6667, 0.3333, 0.3735], ["Si", 0.8333, 0.6667, 0.3735], ["Si", 0.8333, 0.1667, 0.3735], ["C", 0.1667, 0.6667, 0.3599], ["C", 0.3333, 0.0, 0.3599], ["C", 0.1667, 0.1667, 0.3599], ["C", 0.3333, 0.5, 0.3599], ["C", 0.5, 0.8333, 0.3599], ["C", 0.5, 0.3333, 0.3599], ["C", 0.6667, 0.6667, 0.3599], ["C", 0.8333, 0.0, 0.3599], ["C", 0.6667, 0.1667, 0.3599], ["C", 0.8333, 0.5, 0.3599], ["C", 0.0, 0.8333, 0.3599], ["C", 0.0, 0.3333, 0.3599], ["H", 0.1667, 0.6667, 0.3368], ["H", 0.3333, 0.0, 0.3368], ["H", 0.1667, 0.1667, 0.3368], ["H", 0.3333, 0.5, 0.3368], ["H", 0.5, 0.8333, 0.3368], ["H", 0.5, 0.3333, 0.3368], ["H", 0.6667, 0.6667, 0.3368], ["H", 0.8333, 0.0, 0.3368], ["H", 0.6667, 0.1667, 0.3368], ["H", 0.8333, 0.5, 0.3368], ["H", 0.0, 0.8333, 0.3368], ["H", 0.0, 0.3333, 0.3368], ["Si", 0.9996, 0.5003, 0.9994], ["Si", 0.1683, 0.8349, 0.9981], ["Si", 0.0053, 0.0008, 0.0005], ["Si", 0.1593, 0.3279, 0.0005], ["Si", 0.3308, 0.6621, 0.9988], ["Si", 0.3337, 0.1729, 0.0007], ["Si", 0.501, 0.5005, 0.9993], ["Si", 0.6667, 0.8339, 0.9983], ["Si", 0.4974, 0.0002, 0.9981], ["Si", 0.6656, 0.3319, 0.9985], ["Si", 0.8355, 0.6675, 0.9967], ["Si", 0.8314, 0.1622, 0.9988], ["C", 0.1663, 0.6661, 0.013], ["C", 0.3321, 0.0008, 0.013], ["C", 0.1647, 0.1664, 0.0152], ["C", 0.3302, 0.4958, 0.0131], ["C", 0.4973, 0.8312, 0.0123], ["C", 0.5014, 0.3354, 0.0142], ["C", 0.6673, 0.6669, 0.0124], ["C", 0.8325, 0.9967, 0.0133], ["C", 0.6641, 0.163, 0.0127], ["C", 0.8316, 0.4992, 0.0127], ["C", 0.9994, 0.8294, 0.0131], ["C", 0.9941, 0.3305, 0.0138], ["Si", 0.1671, 0.6674, 0.0536], ["Si", 0.3336, 0.0004, 0.0536], ["Si", 0.1669, 0.1672, 0.0547], ["Si", 0.3333, 0.4996, 0.0538], ["Si", 0.5, 0.8336, 0.0534], ["Si", 0.5012, 0.3346, 0.0541], ["Si", 0.6679, 0.6674, 0.0533], ["Si", 0.8335, 0.9998, 0.0538], ["Si", 0.6666, 0.1665, 0.0535], ["Si", 0.8334, 0.5008, 0.0534], ["Si", 0.0002, 0.8325, 0.0536], ["Si", 0.999, 0.3331, 0.054], ["C", 0.1667, 0.5, 0.0677], ["C", 0.3333, 0.8333, 0.0677], ["C", 0.1667, 1.0, 0.0677], ["C", 0.3333, 0.3333, 0.0677], ["C", 0.5, 0.6667, 0.0677], ["C", 0.5, 0.1667, 0.0677], ["C", 0.6667, 0.5, 0.0677], ["C", 0.8333, 0.8333, 0.0677], ["C", 0.6667, 1.0, 0.0677], ["C", 0.8333, 0.3333, 0.0677], ["C", 0.0, 0.6667, 0.0677], ["C", 0.0, 0.1667, 0.0677], ["Si", 0.1667, 0.5, 0.1085], ["Si", 0.3333, 0.8333, 0.1085], ["Si", 0.1667, 1.0, 0.1085], ["Si", 0.3333, 0.3333, 0.1085], ["Si", 0.5, 0.6667, 0.1085], ["Si", 0.5, 0.1667, 0.1085], ["Si", 0.6667, 0.5, 0.1085], ["Si", 0.8333, 0.8333, 0.1085], ["Si", 0.6667, 1.0, 0.1085], ["Si", 0.8333, 0.3333, 0.1085], ["Si", 0.0, 0.6667, 0.1085], ["Si", 0.0, 0.1667, 0.1085], ["C", 0.1667, 0.6667, 0.1221], ["C", 0.3333, 0.0, 0.1221], ["C", 0.1667, 0.1667, 0.1221], ["C", 0.3333, 0.5, 0.1221], ["C", 0.5, 0.8333, 0.1221], ["C", 0.5, 0.3333, 0.1221], ["C", 0.6667, 0.6667, 0.1221], ["C", 0.8333, 0.0, 0.1221], ["C", 0.6667, 0.1667, 0.1221], ["C", 0.8333, 0.5, 0.1221], ["C", 0.0, 0.8333, 0.1221], ["C", 0.0, 0.3333, 0.1221], ["Si", 0.1667, 0.6667, 0.1628], ["Si", 0.3333, 0.0, 0.1628], ["Si", 0.1667, 0.1667, 0.1628], ["Si", 0.3333, 0.5, 0.1628], ["Si", 0.5, 0.8333, 0.1628], ["Si", 0.5, 0.3333, 0.1628], ["Si", 0.6667, 0.6667, 0.1628], ["Si", 0.8333, 0.0, 0.1628], ["Si", 0.6667, 0.1667, 0.1628], ["Si", 0.8333, 0.5, 0.1628], ["Si", 0.0, 0.8333, 0.1628], ["Si", 0.0, 0.3333, 0.1628], ["C", 1.0, 0.5, 0.1762], ["C", 0.1667, 0.8333, 0.1762], ["C", 0.0, 0.0, 0.1762], ["C", 0.1667, 0.3333, 0.1762], ["C", 0.3333, 0.6667, 0.1762], ["C", 0.3333, 0.1667, 0.1762], ["C", 0.5, 0.5, 0.1762], ["C", 0.6667, 0.8333, 0.1762], ["C", 0.5, 1.0, 0.1762], ["C", 0.6667, 0.3333, 0.1762], ["C", 0.8333, 0.6667, 0.1762], ["C", 0.8333, 0.1667, 0.1762], ["Si", 1.0, 0.5, 0.217], ["Si", 0.1667, 0.8333, 0.217], ["Si", 0.0, 0.0, 0.217], ["Si", 0.1667, 0.3333, 0.217], ["Si", 0.3333, 0.6667, 0.217], ["Si", 0.3333, 0.1667, 0.217], ["Si", 0.5, 0.5, 0.217], ["Si", 0.6667, 0.8333, 0.217], ["Si", 0.5, 1.0, 0.217], ["Si", 0.6667, 0.3333, 0.217], ["Si", 0.8333, 0.6667, 0.217], ["Si", 0.8333, 0.1667, 0.217], ["C", 0.1667, 0.6667, 0.2306], ["C", 0.3333, 0.0, 0.2306], ["C", 0.1667, 0.1667, 0.2306], ["C", 0.3333, 0.5, 0.2306], ["C", 0.5, 0.8333, 0.2306], ["C", 0.5, 0.3333, 0.2306], ["C", 0.6667, 0.6667, 0.2306], ["C", 0.8333, 0.0, 0.2306], ["C", 0.6667, 0.1667, 0.2306], ["C", 0.8333, 0.5, 0.2306], ["C", 0.0, 0.8333, 0.2306], ["C", 0.0, 0.3333, 0.2306], ["H", 0.1667, 0.6667, 0.2537], ["H", 0.3333, 0.0, 0.2537], ["H", 0.1667, 0.1667, 0.2537], ["H", 0.3333, 0.5, 0.2537], ["H", 0.5, 0.8333, 0.2537], ["H", 0.5, 0.3333, 0.2537], ["H", 0.6667, 0.6667, 0.2537], ["H", 0.8333, 0.0, 0.2537], ["H", 0.6667, 0.1667, 0.2537], ["H", 0.8333, 0.5, 0.2537], ["H", 0.0, 0.8333, 0.2537], ["H", 0.0, 0.3333, 0.2537], ["O", 0.9178, 0.1607, 0.9008], ["In", 0.9416, 0.318, 0.9369], ["Pr", 0.078, 0.67, 0.9251], ["O", 0.8777, 0.8648, 0.7421], ["Pr", 0.3306, 0.0589, 0.9305], ["O", 0.3857, 0.329, 0.9128], ["O", 0.5022, 0.5065, 0.964], ["In", 0.944, 0.7538, 0.7132], ["O", 0.6535, 0.8278, 0.6261], ["O", 0.2517, 0.317, 0.6881], ["O", 0.8971, 0.0852, 0.8044], ["O", 0.1593, 0.0997, 0.7826], ["In", 0.3597, 0.1308, 0.7974], ["Pr", 0.607, 0.1819, 0.6582], ["Pr", 0.429, 0.9443, 0.8593], ["O", 0.7949, 0.3058, 0.6915], ["O", 0.1514, 0.4674, 0.9162], ["In", 0.4151, 0.4775, 0.7698], ["O", 0.7509, 0.7227, 0.9004], ["O", 0.1805, 0.333, 0.6274], ["O", 0.4963, 0.1492, 0.8889], ["O", 0.8296, 0.1467, 0.9639], ["In", 0.4214, 0.6114, 0.8295], ["Pr", 0.7361, 0.3012, 0.8704], ["O", 0.1622, 0.9461, 0.7145], ["O", 0.6638, 0.0698, 0.8431], ["O", 0.6206, 0.7576, 0.8506], ["In", 0.0634, 0.5758, 0.8286], ["O", 0.6832, 0.3635, 0.6255], ["O", 0.7595, 0.3039, 0.7688], ["O", 0.5021, 0.9932, 0.6253], ["In", 0.7735, 0.6603, 0.8557], ["O", 0.3214, 0.8375, 0.9069], ["O", 0.0868, 0.7223, 0.7948], ["O", 0.3188, 0.864, 0.6732], ["Pr", 0.0039, 0.2915, 0.665], ["O", 0.6427, 0.4568, 0.8727], ["O", 0.7622, 0.6103, 0.8099], ["O", 0.3602, 0.5062, 0.8699], ["O", 0.9935, 0.6666, 0.8633], ["In", 0.5364, 0.6911, 0.8927], ["O", 0.4269, 0.9802, 0.7897], ["O", 0.0227, 0.0035, 0.9664], ["O", 0.9359, 0.2161, 0.7308], ["O", 0.003, 0.5016, 0.9645], ["O", 0.5178, 0.1104, 0.7132], ["In", 0.3099, 0.4324, 0.9401], ["In", 0.6783, 0.4074, 0.7946], ["O", 0.3285, 0.648, 0.9634], ["In", 0.1402, 0.6567, 0.6554], ["O", 0.659, 0.3269, 0.9641], ["In", 0.3377, 0.9006, 0.7175], ["In", 0.7287, 0.5641, 0.6547], ["O", 0.9721, 0.3783, 0.8511], ["O", 0.161, 0.8241, 0.6244], ["O", 0.9824, 0.7005, 0.6727], ["Pr", 0.3958, 0.2903, 0.8627], ["Pr", 0.8733, 0.9388, 0.9312], ["O", 0.0883, 0.9254, 0.9079], ["In", 0.4863, 0.826, 0.6545], ["In", 0.3202, 0.5233, 0.7081], ["O", 0.3489, 0.3936, 0.8125], ["In", 0.3684, 0.352, 0.6509], ["O", 0.9974, 0.0615, 0.6818], ["In", 0.4739, 0.823, 0.9381], ["In", 0.0955, 0.8949, 0.8648], ["O", 0.8359, 0.6677, 0.9615], ["In", 0.6568, 0.7768, 0.722], ["Pr", 0.6845, 0.0742, 0.7875], ["O", 0.8624, 0.5641, 0.7368], ["O", 0.1367, 0.3177, 0.9658], ["Pr", 0.1527, 0.9683, 0.6601], ["O", 0.6648, 0.8394, 0.9629], ["O", 0.8296, 0.1674, 0.6278], ["O", 0.5493, 0.2563, 0.8253], ["O", 0.485, 0.993, 0.9627], ["O", 0.8439, 0.6985, 0.6236], ["O", 0.9997, 0.9983, 0.6259], ["In", 0.7238, 0.1097, 0.7154], ["O", 0.2497, 0.7099, 0.7409], ["O", 0.5627, 0.3845, 0.6759], ["Pr", 0.6316, 0.3768, 0.7238], ["O", 0.3328, 0.1924, 0.9669], ["O", 0.226, 0.3946, 0.7453], ["O", 0.639, 0.9387, 0.7447], ["O", 0.9263, 0.871, 0.8396], ["Pr", 0.014, 0.4571, 0.7456], ["Pr", 0.8537, 0.0347, 0.8534], ["O", 0.54, 0.5548, 0.7323], ["O", 0.6836, 0.9968, 0.6757], ["O", 0.34, 0.1635, 0.6282], ["O", 0.4549, 0.6805, 0.7868], ["O", 0.1338, 0.5146, 0.6893], ["O", 0.2936, 0.7133, 0.833], ["O", 0.4764, 0.7181, 0.6931], ["O", 0.095, 0.4492, 0.7945], ["O", 0.3245, 0.6681, 0.6274], ["O", 0.8506, 0.426, 0.9127], ["In", 0.1196, 0.3602, 0.8781], ["O", 0.7615, 0.7423, 0.6848], ["Pr", 0.1004, 0.1368, 0.7288], ["Pr", 0.6619, 0.4789, 0.9296], ["In", 0.1129, 0.263, 0.8062], ["O", 0.4887, 0.3183, 0.7681], ["O", 0.5201, 0.5165, 0.6262], ["O", 0.1225, 0.2054, 0.8514], ["Pr", 0.9532, 0.8388, 0.789], ["In", 0.8214, 0.9266, 0.6557], ["In", 0.3, 0.7549, 0.7845], ["O", 0.1753, 0.8351, 0.9631], ["O", 0.006, 0.488, 0.6274], ["O", 0.2794, 0.0321, 0.8421]]}, "definitions": "The barrier for holes is the channel's valence edge less the insulator's, and that for electrons is the insulator's conduction edge less the channel's. By our own rule, the glass's valence edge passes over one filled level for every 20 anions, which in oxides usually puts it 0.2 to 0.7 eV under the highest, and with nitrogen can put it further. Its conduction edge passes over up to as many empty levels that are spread over fewer than ten atoms.", "notes_on_the_results": {"why_null": "Most of this design's stacks have no gap, so charge can cross their interfaces and pin the line-up. The mean barriers are left null, as are those of each stack with no gap."}, "run_times": ["r²SCAN and HSE06 on the channel's crystal in our DFT code (8 atoms): 8 s on 16 vCPUs (Intel Xeon).", "melt, quench and vibrations of the glass with PET-MAD, 6 runs (105 atoms): 1,706 to 2,085 s each on 4 vCPUs (AMD EPYC).", "r²SCAN relaxation of the glass in our DFT code, 6 runs (105 atoms): 216 to 1,090 s each on 16 vCPUs (AMD EPYC, Intel Xeon).", "levels of the glass in our DFT code, once with HSE06 and twice with dielectric-dependent PBE0, 6 runs (105 atoms): 277 to 607 s each on 16 vCPUs (AMD EPYC, Intel Xeon).", "melt and quench of the insulator on the channel with PET-MAD, 10 runs (280 atoms): 683 to 3,486 s each on 16 vCPUs (AMD EPYC, Intel Xeon).", "r²SCAN relaxation of the stack in our DFT code, 10 runs (376 atoms): 367 to 874 s each on 16 vCPUs (AMD EPYC, Intel Xeon)."]}